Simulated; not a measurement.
{"formula": "Cu2CoB2O6", "space_group": "P2_1/c", "property": "relaxed structure and formation energy", "method": {"name": "r²SCAN+U (U = 2.3 eV on Co)", "program": "dft", "known_error": "On oxides and halides with a U in our tests, it missed measured formation enthalpies by 0.03 eV per atom and volumes by 1% on average. Its competing phases and elements may have used any of our builds. Put on one zero, their energies agreed within 0.13 meV per atom in nine of ten, but about one magnetic run in fifty ended in another state."}, "notes": ["A learned potential took the relaxation's first steps, and DFT finished it. No distortion of lower symmetry was looked for, except any that an order of spins or orbitals brings, so the crystal may be unstable against one.", "The hull is built from a list of measured and predicted phases of these elements, in the same method. Most of those were relaxed by a learned potential and then loosely by DFT, which in a few left the potential's cell as it was.", "The energies of the metals with a U, and of O₂, F₂ and Cl₂, each have a shift that is fitted to measured formation enthalpies.", "A label such as Cu1 counts that element's sites, in the structure's order.", "The formation energy is relative to fcc Cu, Co's fitted energy, α-rhombohedral B and O₂'s fitted energy.", "Our list of phases has no other structure of this formula, so none was compared.", "r²SCAN binds monovalent Cu in oxides too weakly against divalent Cu and the metal, by about 0.1 eV for each Cu atom in our test against measurement. So it makes Cu₂O unstable against CuO and Cu, though the real one is stable.", "r²SCAN+U can choose the wrong magnetic order, or give one to a crystal that really has none."], "caution": "Some of these results are doubtful; see the notes after them.", "values": {"formation_energy_eV_per_atom": -1.738, "energy_above_hull_meV_per_atom": 47, "band_gap_eV": 1.36, "gap_is_direct": false, "least_direct_gap_eV": 1.38, "density_g_per_cm3": 4.59, "volume_Å3_per_atom": 9.98, "magnetic_order": "antiferromagnetic", "kind_of_order_is_decided_in_this_method": true, "net_moment_μB_per_formula_unit": 0.0, "dimensions_of_bonding": 3, "is_polar": false, "nearest_neighbours_Å": {"B–O": 1.33, "Cu–O": 1.86, "Co–O": 2.04}, "neighbours": {"Cu1": "5 O (4 at 1.86 to 2.08 and 1 at 2.41 Å) [distorted CuO₅ square pyramid]", "Cu2": "6 O (4 at 1.91 to 1.96 and 2 at 2.61 to 2.75 Å) [1 more O at 3.21 Å]", "Co": "6 O at 2.04 to 2.26 Å [CoO₆ octahedron, uneven bonds, angles 78 to 104°]", "B1 and B2": "3 O at 1.33 to 1.43 Å", "O1": "2 Cu at 1.86 and 1.91 Å and 2 Co at 2.04 and 2.08 Å", "O2": "1 B at 1.36 Å, 1 Cu at 2.01 Å and 2 Co at 2.18 and 2.26 Å", "O3": "1 B at 1.35 Å and 3 Cu (2 at 1.96 and 1 at 2.75 Å)", "O4 and O5": "1 B at 1.33 to 1.35 Å, 2 Cu (1 at 1.94 to 1.96 and 1 at 2.41 to 2.61 Å) and 1 Co at 2.08 to 2.13 Å", "O6": "2 B at 1.41 and 1.43 Å (132° apart) and 1 Cu at 2.08 Å"}, "shortest_distances_of_other_pairs_Å": {"Cu–B": 2.5, "Cu–Co": 2.94, "Cu–Cu": 3.01, "Co–Co": 3.24}, "lowest_mixture_of_other_formulas": [{"formula": "Co4B6O13", "space_group": "I-43m", "share_of_atoms": 0.523, "formation_energy_eV_per_atom": -2.239, "structure_is_from": "the Materials Project"}, {"formula": "CuO", "space_group": "C2/c", "share_of_atoms": 0.318, "formation_energy_eV_per_atom": -0.845, "structure_is_from": "the Materials Project"}, {"formula": "CuB2O4", "space_group": "I-42d", "share_of_atoms": 0.159, "formation_energy_eV_per_atom": -2.176, "structure_is_from": "the Materials Project"}], "energy_above_that_mixture_meV_per_atom": 47}, "measured": ["Measured at an unlisted temperature: a = 3.225 Å, b = 14.847 Å, c = 9.117 Å and β = 93.67° (Schaefer and Bluhm, Zeitschrift für anorganische und allgemeine Chemie, 1994; COD 1510987). The relaxed volume is 0.8% larger. In the measured cell, the relaxed fractional coordinates put every atom within 0.12 Å of its measured place.", "Measured: volume 9.90 Å³/atom (diffraction)."], "structure": {"cell": {"a": 3.243, "b": 14.854, "c": 9.137, "beta": 93.91}, "sites": [["Cu", "4e", 0.1647, 0.2414, 0.1227], ["Cu", "4e", 0.1836, 0.0438, 0.6382], ["Co", "4e", 0.3213, 0.6365, 0.6257], ["B", "4e", 0.3093, 0.652, 0.0957], ["B", "4e", 0.3681, 0.0806, 0.1638], ["O", "4e", 0.1597, 0.1559, 0.7388], ["O", "4e", 0.1917, 0.117, 0.0374], ["O", "4e", 0.1737, 0.5727, 0.0376], ["O", "4e", 0.2657, 0.7329, 0.0292], ["O", "4e", 0.4258, 0.5054, 0.7008], ["O", "4e", 0.489, 0.1522, 0.2627]], "relaxed_in": "r²SCAN+U (U = 2.3 eV on Co)", "before_relaxation": {"source": "a measured one from the Crystallography Open Database", "space_group": "P2_1/c", "cell": {"a": 3.225, "b": 14.847, "c": 9.117, "beta": 93.67}, "sites": [["Cu", "4e", 0.1698, 0.242, 0.1226], ["Cu", "4e", 0.1904, 0.0431, 0.637], ["Co", "4e", 0.3104, 0.6363, 0.6246], ["B", "4e", 0.3157, 0.6529, 0.0935], ["B", "4e", 0.3559, 0.08, 0.1655], ["O", "4e", 0.1809, 0.155, 0.7389], ["O", "4e", 0.182, 0.1172, 0.0398], ["O", "4e", 0.1845, 0.5733, 0.0366], ["O", "4e", 0.2748, 0.733, 0.0262], ["O", "4e", 0.3971, 0.5048, 0.7069], ["O", "4e", 0.4912, 0.1532, 0.2623]]}}, "notes_on_the_results": {"notes": ["Through its 5 O, Cu1 shares edges with 2 Co and 1 B, and corners with 3 Cu (Cu–O–Cu 96 to 116°), 2 Co and 3 B. Through its 6 O, Cu2 shares edges with 4 Cu and 2 Co, and corners with 1 Cu (Cu–O–Cu 116°) and 5 B. Through its 6 O, Co shares edges with 4 Cu and 2 Co, and corners with 2 Cu and 4 B. Through its 3 O, B1 shares corners with 6 Cu, 1 Co and 1 B (B–O–B 132°). Through its 3 O, B2 shares an edge with 1 Cu, and corners with 2 Cu, 3 Co and 1 B (B–O–B 132°).", "The relaxed crystal is itself among the listed phases, one from the Materials Project, and the Materials Project or the COD lists a sample in its space group.", "Occupations of the d shells' natural orbitals, out of 1 for each spin, with U = 2.3 eV on Co: Co, majority 1.00 × 5 and minority 0.99, 0.98, 0.12, 0.10, 0.03.", "The electrons with a U may settle in several states, and this is the lowest that a search found in this cell.", "The band gap is indirect, from the zone-boundary point k = (0, 0.5, 0) to a point near k = (0.04, 0, 0.29). The least direct gap lies at the zone-boundary point k = (0, 0.5, 0). Here k is in the reciprocal axes of the conventional cell.", "The crystal has moments on Cu, which has no U, and in our tests on such compounds the gap in r²SCAN+U was typically a third of HSE06's."]}, "run_times": {"relaxation_and_ground_state": ["The learned potential PET-OMat, first guess at the structure, which DFT may not use (44 atoms): 19 s on 4 vCPUs (Intel Xeon).", "r²SCAN+U single point, 32 runs (spin-polarised): from 21 s (44 atoms, 12 k-points, light settings) to 79 s (44 atoms, 96 k-points) on 16 vCPUs (AMD EPYC), summing to 26 min.", "r²SCAN+U single point (44 atoms, 24 k-points, light settings): 38 s on 4 vCPUs (AMD EPYC).", "r²SCAN+U search for the lowest filling of the orbitals (44 atoms, 10 k-points, spin-polarised, light settings): 8.7 min on 16 vCPUs (AMD EPYC).", "r²SCAN+U search for the lowest filling of the orbitals (44 atoms, 10 k-points, spin-polarised, light settings): 3.6 min on 4 vCPUs (AMD EPYC).", "r²SCAN+U relaxation, 3 runs (spin-polarised): from 54 s (44 atoms, 24 k-points, 7 steps) to 3.5 min (88 atoms, 12 k-points, 5 steps) on 16 vCPUs (AMD EPYC), summing to 6.0 min.", "r²SCAN+U single point, 7 runs (spin-polarised): from 38 s (88 atoms, 12 k-points, light settings) to 5.0 min (88 atoms, 48 k-points) on 16 vCPUs (AMD EPYC), summing to 12 min.", "r²SCAN+U relaxation (88 atoms, 12 k-points, spin-polarised, 5 steps): 2.2 min on 16 vCPUs (AMD EPYC).", "r²SCAN+U single point with band energies, 3 runs (44 atoms, 96 k-points, spin-polarised): from 78 s (bands at 10 k-points) to 2.5 min (bands at 64 k-points) on 16 vCPUs (AMD EPYC), summing to 5.1 min.", "Together these used 16 vCPU-hours."]}}